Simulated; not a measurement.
{"formula": "HoAl3(BO3)4", "space_group": "R32", "property": "Bader charges", "method": {"name": "r²SCAN, with Bader's analysis of the density", "program": "our DFT code", "known_error": "In our tests on ten compounds of lanthanides with 4f in the core, our DFT code's charge on the lanthanide was 0.03 to 0.08 e higher than VASP's, and no other element's differed by more."}, "notes": ["Sites are numbered by element in the order of the structure's list, and are given only where an element's atoms differ by 0.05 e or more.", "A Bader charge is not an oxidation state: in a salt it's usually smaller, and in an alloy it also counts how the atoms share the space.", "Our own script averages the atoms' charges, and gives any maximum of the density on a bond between two like atoms of a non-metal or metalloid to those atoms.", "The remaining notes are on the crystal's structure and ground state.", "Ho is calculated as trivalent, with its 4f electrons held in the core, so their moment and levels are left out. Its PAW file is pslibrary's, regenerated with an added f projector that was set by agreement with VASP.", "The gap in r²SCAN is usually too narrow, but the 4f levels that are left out, above all Pr's and Tb's, can really lie inside a wide gap, and make the real one narrower still."], "structure": {"cell": {"a": 9.276, "c": 7.208}, "sites": [["Ho", "3a", 0, 0, 0], ["Al", "9d", 0.5556, 0, 0], ["B", "3b", 0, 0, 0.5], ["B", "9e", 0.4433, 0, 0.5], ["O", "9e", 0.5916, 0, 0.5], ["O", "9e", 0.8512, 0, 0.5], ["O", "18f", 0.033, 0.2164, 0.1872]], "relaxed_in": "r²SCAN", "starting_structure": "a measured one from the Crystallography Open Database"}, "values": {"mean_charges_e": {"Ho": 2.28, "Al": 2.61, "B": 2.43, "O": -1.65}, "charges_of_unlike_sites_e": {"O1": -1.68, "O2": -1.68, "O3": -1.63}, "mean_basin_volumes_Å3": {"Ho": 13.0, "Al": 3.2, "B": 1.4, "O": 12.6}}, "ground_state": {"method": "r²SCAN", "program": "our DFT code", "energy_above_hull_meV_per_atom": 0, "magnetic_order_without_4f_moments": "none"}, "run_times": {"this_property": ["Our DFT code, r²SCAN single point with Bader charges (20 atoms, 208 k-points): 32 s on 4 vCPUs (AMD EPYC)."]}}